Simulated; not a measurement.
{"formula": "Mn3Fe2Cr(PO4)6", "space_group": "P1", "property": "band gap", "method": {"name": "HSE06, without phonons or spin–orbit coupling", "program": "dft", "known_error": "In our tests on 44 magnetic insulators of 3d metals, HSE06 missed the measured gap, mostly an edge of absorption, by 0.7 eV on average, and was usually too wide."}, "notes": ["The least direct gap is taken within one spin.", "HSE06's band edges were sought on its k-mesh, at points where the ground state's bands lie at or near their edges, and where its own levels pointed to a narrower gap. So a place that symmetry doesn't fix is usually taken from those bands, and is only rough.", "HSE06 can hold up moments and open a false gap in a compound that is really a metal, as many with one d electron or a mixed valence are.", "Coordinates of k are in the reciprocal axes of the conventional cell.", "The remaining notes are on the crystal's structure and ground state.", "r²SCAN+U can choose the wrong magnetic order, or give one to a crystal that really has none.", "With a U, an order of the d orbitals can distort a crystal far more than it really does."], "caution": "The crystal's structure or ground state is in some doubt; see the notes after the results.", "values": {"band_gap_eV": 1.15, "gap_type": "between opposite spins", "valence_top_at": "zone-boundary point k = (0.5, −0.5, 0)", "conduction_bottom_at": "zone-boundary point k = (0, 0, 0.5)", "least_direct_gap_eV": 2.0, "least_direct_gap_at": "near k = (0.03, −0.01, 0.24)", "sizes_of_the_largest_moments_within_atomic_spheres_μB": {"Fe": 4.04, "Mn": 3.31, "Cr": 2.38}}, "structure": {"cell": {"a": 8.208, "b": 8.438, "c": 8.467, "alpha": 60.32, "beta": 61.37, "gamma": 89.93}, "sites": [["Mn", "1a", 0, 0, 0], ["Mn", "1a", 0.2277, 0.7914, 0.4145], ["Mn", "1a", 0.506, 0.5053, 0.9862], ["Fe", "1a", 0.3594, 0.6472, 0.7044], ["Fe", "1a", 0.8661, 0.1514, 0.6975], ["Cr", "1a", 0.7184, 0.2861, 0.4235], ["P", "1a", 0.115, 0.6009, 0.2121], ["P", "1a", 0.3209, 0.1155, 0.4805], ["P", "1a", 0.4102, 0.1913, 0.9108], ["P", "1a", 0.6174, 0.69, 0.1967], ["P", "1a", 0.8155, 0.8893, 0.5098], ["P", "1a", 0.9015, 0.3897, 0.9239], ["O", "1a", 0.0522, 0.7621, 0.0907], ["O", "1a", 0.1026, 0.5406, 0.7599], ["O", "1a", 0.1144, 0.1065, 0.6402], ["O", "1a", 0.1772, 0.6323, 0.338], ["O", "1a", 0.2456, 0.156, 0.8847], ["O", "1a", 0.275, 0.5814, 0.0309], ["O", "1a", 0.3089, 0.9152, 0.5183], ["O", "1a", 0.3737, 0.273, 0.2533], ["O", "1a", 0.3861, 0.0378, 0.1175], ["O", "1a", 0.4224, 0.3916, 0.878], ["O", "1a", 0.4592, 0.7106, 0.3756], ["O", "1a", 0.4649, 0.1496, 0.5305], ["O", "1a", 0.5491, 0.653, 0.0756], ["O", "1a", 0.6123, 0.7287, 0.693], ["O", "1a", 0.615, 0.2189, 0.7243], ["O", "1a", 0.69, 0.5364, 0.3072], ["O", "1a", 0.7473, 0.4661, 0.881], ["O", "1a", 0.7807, 0.8898, 0.0098], ["O", "1a", 0.7984, 0.0522, 0.5518], ["O", "1a", 0.8362, 0.948, 0.3013], ["O", "1a", 0.8476, 0.3127, 0.1504], ["O", "1a", 0.912, 0.2268, 0.8801], ["O", "1a", 0.9558, 0.3999, 0.3885], ["O", "1a", 0.9788, 0.8254, 0.5324]], "relaxed_in": "r²SCAN+U (U = 1.7 eV on Mn, 2.5 eV on Fe and 1 eV on Cr)", "starting_structure": "a calculated one from the Materials Project"}, "ground_state": {"method": "r²SCAN+U", "program": "dft", "energy_above_hull_meV_per_atom": 73, "band_gap_eV": 0.45, "magnetic_order": "ferrimagnetic", "kind_of_order_is_decided_in_this_method": false}, "notes_on_the_results": {"notes": ["The valence top is in the minority spin, and the conduction bottom in the other.", "The remaining notes are on the crystal's structure and ground state.", "The crystal's relaxation began in space group R3 with 36 atoms in the primitive cell, and didn't keep that symmetry.", "The magnetic order is undecided, since the lowest states are too close to rank with confidence.", "The gap depends on the order: in r²SCAN+U and on the same k-points, another state, with opposed spins and no net moment, has a gap that is 0.17 eV wider."]}, "run_times": {"this_property": ["HSE06 single point with band energies (36 atoms, 3×3×3 k-mesh, bands at 10 k-points, spin-polarised): 2.0 min on 32 vCPUs (AMD EPYC)."]}}